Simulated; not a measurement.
{"material": "amorphous SiO₂/largely crystalline HfO₂ with an oxide layer of Sr", "family": "dipole layers between amorphous silica and largely crystalline hafnia", "design": {"dopant": "Sr", "codopant": null, "share": 50}, "added_cations_1e14_per_cm2": {"Sr": 7.26}, "method": "Learned potentials made this structure. NEP89 quenched the two films, and PET-MAD relaxed them, and then, with every mass set to 25 u, melted the middle of the stack at 5000 K, held it at 3200 K for 4.5 ps, cooled it to 1400 K in 9 ps and then to 100 K, and relaxed it. r²SCAN at 500 eV (PAW, Γ point, dipole correction) then relaxed it for up to 12 steps, towards 0.12 eV/Å. Atoms tagged 0 stayed where the potentials put them, and those tagged 2 moved as one body. The undoped stacks' and crystalline oxides' values were calculated beforehand in the DFT code, with the same PAW files. A threshold shift is the vacuum step of a blank, which is the same stack with a layer of HfO₂, less this stack's.", "check_against_measurements": "This method missed its check: for six elements, differences between mean shifts were 0.32 V off, where 0.25 was allowed and predicting no change gives 0.44. That supports a large change's direction, and not its size. The other quantities are unchecked. Measured with Sr alone, in other stacks: the most negative of five caps of unknown dose (Kirsch et al., Applied Physics Letters, 2008), whose shifts were 0.25 to 0.6 V in size (Sivasubramani et al., VLSI Symposium 2007).", "limits": "There is no silicon channel, gate metal or fixed charge, and the layer was put at the interface by hand. The potentials have no explicit long-range electrostatics. PET-MAD's energies favour large dipoles more than r²SCAN's do, so it probably exaggerates differences between layers. The slab's free faces can set its gap. The melt's height is fixed by an assumed volume for each oxide, which the added thickness mostly repeats.", "note": "This is one small glass. Its step scatters from glass to glass by 0.6 to 1.2 V, depending on the layer, so only the mean of many is a prediction. A state's shares are as the DFT code divides it among the atoms, and another division would give other shares.", "zero_of_the_shifts": "The blank only adds HfO₂ to HfO₂, which should shift nothing, yet its vacuum step lies 0.26 ± 0.05 V from that of the stack with no layer, for an unknown cause. So the zero of these shifts is unsure by about that much, and those from the blank were mostly more negative than the measured ones.", "threshold_shift_of_all_cells_V": {"mean": -1.185, "standard_error": 0.085, "cells": 127, "mean_from_the_stack_with_no_layer": -0.909}, "r2SCAN": {"vacuum_step_hafnia_less_silica_eV": -0.797, "slab_gap_eV": 4.03, "highest_filled_state_shares": {"Si": 0.01, "O": 0.95, "Hf": 0.01, "Sr": 0.03}, "lowest_empty_state_shares": {"Si": 0.0, "O": 0.39, "Hf": 0.6, "Sr": 0.0}, "threshold_shift_V": -1.344, "largest_force_left_eV_per_angstrom": 0.259, "dopants": {"Sr": {"effective_coordination_number": 5.48, "oxygen_bond_angstrom": 2.531, "share_of_its_oxygens_on_Si": 0.56, "share_of_its_oxygens_on_Hf": 0.53}}, "Si_O_Si_bridges": 41, "oxygens_on_one_Si": 14, "O_O_bonds": 0}, "structure_from_the_learned_potentials": {"cell_angstrom": [10.5, 10.5, 29.0], "elements": "Si Si O O O Si O Si Si O O Si O O Si O O O O O O Si O O Si Si Si Si O O O Si O O O O Si O Si O O O O O Si O O O Si O O Si O Si O O Si O O O Si O Si O O O O O Si O Si O Hf O Hf O O O O O O O O O Hf Hf Hf Hf O O O O O O O Hf Hf Hf O O O O O Hf Hf O O O O Hf O Hf O O O Hf O Hf Hf O Hf O O Hf O O O O Hf Hf Hf O Hf O O O O O Hf O Hf O O O O O Sr O O Sr Sr O O Sr O Sr Sr O Sr Sr", "tags": "1101001110111000010010110100001001100010000000110111110001011111001110111111111111212121212221121122212222212222121221221212122121211121211112221111111111111111", "positions_angstrom": [[3.551, 2.868, 15.015], [5.765, 7.544, 9.432], [6.332, 1.3, 5.124], [2.781, 2.503, 13.598], [5.314, 8.679, 8.331], [4.929, 1.329, 5.978], [3.826, 9.1, 15.801], [7.597, 3.114, 10.209], [0.73, 9.108, 14.639], [9.841, 3.925, 6.851], [7.0, 4.056, 11.344], [5.223, 5.147, 15.46], [0.346, 3.613, 13.854], [1.359, 10.039, 5.371], [8.41, 9.022, 7.318], [3.289, 8.158, 5.551], [5.456, 6.79, 6.347], [1.055, 2.406, 11.518], [3.045, 9.826, 7.564], [9.927, 9.384, 6.889], [4.55, 6.554, 9.974], [8.284, 3.799, 7.313], [5.572, 0.881, 12.024], [6.541, 9.898, 13.893], [10.483, 0.13, 6.016], [1.313, 5.49, 11.205], [7.74, 1.018, 5.898], [6.879, 6.454, 7.042], [4.402, 2.863, 6.058], [0.426, 1.409, 6.886], [1.765, 10.231, 14.202], [3.821, 6.833, 6.33], [3.861, 0.31, 5.287], [7.64, 1.699, 13.542], [9.052, 2.484, 10.726], [8.003, 7.577, 6.713], [0.567, 2.962, 7.277], [3.082, 6.84, 7.808], [0.041, 3.051, 10.416], [7.867, 2.301, 6.885], [8.279, 9.181, 8.91], [9.19, 0.723, 5.145], [6.716, 6.516, 8.661], [3.444, 5.372, 5.704], [4.472, 10.071, 8.337], [1.948, 3.514, 6.703], [9.199, 8.04, 11.049], [4.444, 0.142, 9.846], [2.856, 9.693, 5.933], [4.691, 3.978, 14.44], [6.585, 1.891, 9.828], [3.466, 5.811, 8.965], [6.557, 8.208, 10.667], [8.019, 8.988, 10.517], [8.104, 3.951, 8.904], [0.556, 2.949, 8.895], [3.469, 4.04, 6.653], [0.982, 6.969, 11.713], [7.447, 10.14, 6.68], [10.207, 8.696, 13.367], [7.01, 0.465, 12.752], [10.369, 9.681, 15.875], [1.513, 3.209, 12.877], [4.175, 2.702, 10.697], [3.98, 4.497, 8.158], [5.157, 0.792, 7.511], [2.221, 5.491, 9.886], [9.24, 6.312, 13.08], [5.147, 1.485, 10.539], [7.414, 4.981, 6.617], [10.044, 7.456, 12.314], [2.18, 4.672, 12.324], [7.464, 6.436, 19.792], [3.983, 4.844, 18.29], [7.56, 0.941, 19.633], [2.289, 5.145, 19.972], [4.349, 10.303, 18.076], [7.28, 10.118, 17.877], [7.466, 2.328, 18.102], [10.477, 4.646, 10.852], [5.815, 5.173, 19.971], [9.334, 2.557, 20.117], [2.352, 9.395, 23.867], [5.857, 7.723, 20.223], [2.35, 2.711, 22.342], [2.328, 3.672, 18.502], [5.849, 7.96, 22.348], [7.778, 5.654, 16.68], [4.1, 6.556, 21.862], [5.888, 2.392, 20.217], [9.351, 9.391, 23.872], [7.6, 9.078, 22.055], [2.349, 1.334, 23.814], [9.385, 7.256, 19.974], [1.313, 7.33, 17.823], [4.102, 0.045, 23.439], [2.989, 7.582, 16.506], [9.416, 3.357, 18.174], [2.35, 6.585, 23.817], [0.6, 9.078, 22.052], [0.603, 6.557, 21.861], [5.981, 4.346, 16.685], [0.6, 3.828, 22.049], [5.85, 2.711, 22.342], [7.601, 0.044, 23.44], [2.348, 4.143, 23.868], [7.599, 6.558, 21.861], [2.404, 7.655, 20.281], [4.099, 1.307, 21.858], [7.601, 5.294, 23.441], [0.603, 1.306, 21.856], [9.35, 2.71, 22.342], [8.055, 4.887, 18.63], [5.852, 4.139, 23.871], [4.056, 2.378, 18.331], [4.1, 5.295, 23.443], [7.602, 1.306, 21.857], [5.725, 8.992, 18.525], [0.601, 5.294, 23.44], [9.351, 6.581, 23.815], [0.555, 1.059, 19.809], [4.101, 3.829, 22.054], [2.158, 0.021, 19.424], [9.35, 7.96, 22.346], [1.484, 7.676, 15.048], [4.104, 9.081, 22.05], [9.35, 1.33, 23.81], [0.434, 4.744, 18.315], [2.352, 7.961, 22.345], [4.004, 0.905, 19.716], [0.601, 0.045, 23.438], [4.252, 7.534, 18.161], [4.019, 6.328, 19.752], [0.616, 2.126, 18.05], [5.85, 9.389, 23.876], [9.387, 10.473, 19.588], [9.351, 4.141, 23.869], [2.279, 2.487, 20.193], [5.673, 3.654, 18.648], [5.866, 10.35, 20.074], [0.862, 6.532, 19.596], [5.852, 1.329, 23.809], [7.601, 3.829, 22.052], [5.848, 6.58, 23.817], [7.9, 10.248, 11.532], [6.556, 5.937, 14.919], [0.532, 5.406, 15.548], [8.963, 4.054, 16.28], [4.346, 1.529, 15.387], [3.981, 10.223, 13.648], [8.569, 3.909, 13.23], [7.127, 7.271, 17.958], [3.948, 6.071, 15.659], [4.726, 4.508, 11.924], [2.558, 3.395, 16.19], [6.714, 1.156, 15.903], [2.37, 0.494, 16.649], [9.092, 6.883, 16.055], [9.42, 8.732, 17.759], [7.891, 7.983, 14.288]]}, "structure_after_r2SCAN": {"cell_angstrom": [10.5, 10.5, 29.0], "elements": "Si Si O O O Si O Si Si O O Si O O Si O O O O O O Si O O Si Si Si Si O O O Si O O O O Si O Si O O O O O Si O O O Si O O Si O Si O O Si O O O Si O Si O O O O O Si O Si O Hf O Hf O O O O O O O O O Hf Hf Hf Hf O O O O O O O Hf Hf Hf O O O O O Hf Hf O O O O Hf O Hf O O O Hf O Hf Hf O Hf O O Hf O O O O Hf Hf Hf O Hf O O O O O Hf O Hf O O O O O Sr O O Sr Sr O O Sr O Sr Sr O Sr Sr", "tags": "1101001110111000010010110100001001100010000000110111110001011111001110111111111111212121212221121122212222212222121221221212122121211121211112221111111111111111", "positions_angstrom": [[3.596, 2.684, 14.968], [5.76, 7.542, 9.43], [6.332, 1.3, 5.124], [2.792, 2.348, 13.565], [5.314, 8.679, 8.331], [4.929, 1.329, 5.978], [3.885, 8.896, 15.772], [7.619, 3.062, 10.197], [0.628, 8.967, 14.684], [9.841, 3.925, 6.851], [7.046, 3.98, 11.365], [5.28, 4.932, 15.473], [0.386, 3.522, 13.823], [1.359, 10.039, 5.371], [8.41, 9.022, 7.318], [3.289, 8.158, 5.551], [5.456, 6.79, 6.347], [1.071, 2.302, 11.492], [3.045, 9.826, 7.564], [9.927, 9.384, 6.889], [4.538, 6.557, 9.969], [8.284, 3.799, 7.313], [5.58, 0.772, 12.028], [6.545, 9.732, 13.864], [10.483, 0.13, 6.016], [1.334, 5.389, 11.194], [7.74, 1.018, 5.898], [6.879, 6.454, 7.042], [4.402, 2.863, 6.058], [0.426, 1.409, 6.886], [1.686, 10.153, 14.527], [3.821, 6.833, 6.33], [3.861, 0.31, 5.287], [7.642, 1.57, 13.567], [9.063, 2.396, 10.68], [8.003, 7.577, 6.713], [0.567, 2.962, 7.277], [3.082, 6.84, 7.808], [0.048, 2.974, 10.416], [7.867, 2.301, 6.885], [8.279, 9.181, 8.91], [9.19, 0.723, 5.145], [6.716, 6.516, 8.661], [3.444, 5.372, 5.704], [4.472, 10.071, 8.337], [1.948, 3.514, 6.703], [9.217, 7.951, 10.979], [4.432, 0.128, 9.844], [2.856, 9.693, 5.933], [4.713, 3.816, 14.41], [6.594, 1.844, 9.83], [3.459, 5.805, 8.962], [6.556, 8.187, 10.665], [8.038, 8.935, 10.516], [8.104, 3.951, 8.904], [0.556, 2.949, 8.895], [3.469, 4.04, 6.653], [1.01, 6.872, 11.678], [7.447, 10.14, 6.68], [10.351, 8.622, 13.234], [7.01, 0.342, 12.763], [9.865, 9.329, 15.647], [1.55, 3.102, 12.847], [4.21, 2.664, 10.741], [3.98, 4.497, 8.158], [5.157, 0.792, 7.511], [2.219, 5.43, 9.861], [9.236, 6.265, 13.042], [5.168, 1.437, 10.569], [7.414, 4.981, 6.617], [10.059, 7.37, 12.249], [2.222, 4.559, 12.289], [7.55, 6.089, 19.803], [4.068, 4.55, 18.302], [7.679, 0.6, 19.635], [2.384, 4.82, 19.994], [4.565, 10.066, 18.054], [7.411, 9.792, 17.914], [7.549, 2.007, 18.106], [10.487, 4.557, 10.874], [5.903, 4.831, 19.97], [9.416, 2.197, 20.112], [2.443, 9.006, 23.874], [5.938, 7.364, 20.23], [2.441, 2.322, 22.349], [2.408, 3.383, 18.541], [5.94, 7.571, 22.354], [7.85, 5.344, 16.681], [4.191, 6.167, 21.868], [5.946, 2.032, 20.197], [9.442, 9.002, 23.879], [7.69, 8.689, 22.062], [2.44, 0.946, 23.821], [9.468, 6.916, 20.004], [1.387, 7.018, 17.848], [4.193, -0.344, 23.446], [3.053, 7.395, 16.522], [9.491, 3.031, 18.166], [2.441, 6.196, 23.824], [0.691, 8.689, 22.058], [0.694, 6.168, 21.867], [6.017, 4.068, 16.672], [0.691, 3.439, 22.056], [5.941, 2.322, 22.349], [7.692, -0.345, 23.447], [2.439, 3.754, 23.875], [7.689, 6.169, 21.868], [2.492, 7.316, 20.286], [4.19, 0.918, 21.865], [7.692, 4.906, 23.447], [0.694, 0.917, 21.863], [9.441, 2.322, 22.348], [8.137, 4.555, 18.634], [5.942, 3.75, 23.878], [4.116, 2.083, 18.325], [4.191, 4.906, 23.45], [7.692, 0.918, 21.864], [5.853, 8.676, 18.555], [0.692, 4.905, 23.446], [9.442, 6.192, 23.822], [0.674, 0.736, 19.802], [4.192, 3.44, 22.061], [2.285, -0.276, 19.353], [9.441, 7.572, 22.353], [1.433, 7.583, 15.16], [4.194, 8.692, 22.057], [9.441, 0.942, 23.817], [0.493, 4.437, 18.361], [2.442, 7.572, 22.352], [4.148, 0.599, 19.721], [0.692, -0.344, 23.445], [4.315, 7.291, 18.166], [4.109, 6.028, 19.746], [0.72, 1.828, 18.05], [5.941, 9.0, 23.883], [9.516, 10.138, 19.585], [9.442, 3.752, 23.876], [2.374, 2.153, 20.21], [5.756, 3.339, 18.645], [5.986, 9.992, 20.118], [0.937, 6.194, 19.618], [5.942, 0.94, 23.816], [7.692, 3.44, 22.059], [5.938, 6.191, 23.824], [7.936, 10.181, 11.541], [6.628, 5.705, 14.944], [0.648, 5.159, 15.644], [9.032, 3.735, 16.288], [4.41, 1.348, 15.311], [3.915, 10.064, 13.648], [8.575, 3.817, 13.282], [7.222, 6.954, 17.972], [4.013, 5.88, 15.681], [4.797, 4.478, 11.935], [2.63, 3.186, 16.174], [6.792, 0.875, 15.9], [2.603, 0.359, 16.739], [9.197, 6.529, 16.092], [9.521, 8.395, 17.776], [8.085, 7.933, 14.44]]}, "run_times": ["melt and quench of 2 cells with the learned potential PET-MAD, 64 runs (160 atoms): 2,060 to 5,392 s each on 4 vCPUs (AMD EPYC, Intel Xeon).", "r²SCAN relaxation, 127 runs (160 atoms): 83 to 706 s each on 16 vCPUs (AMD EPYC, Intel Xeon).", "HSE06 single point, 4 runs (160 atoms): 406 to 810 s each on 16 vCPUs (AMD EPYC, Intel Xeon)."]}